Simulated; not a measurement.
{"material": "amorphous SiO₂/largely crystalline HfO₂ with an oxide layer of 50% Po and 50% Zr", "family": "dipole layers between amorphous silica and largely crystalline hafnia", "design": {"dopant": "Zr", "codopant": "Po", "share": 50}, "added_cations_1e14_per_cm2": {"Po": 3.63, "Zr": 3.63}, "method": "Learned potentials made this structure. NEP89 quenched the two films, and PET-MAD relaxed them, and then, with every mass set to 25 u, melted the middle of the stack at 5000 K, held it at 3200 K for 4.5 ps, cooled it to 1400 K in 9 ps and then to 100 K, and relaxed it. r²SCAN at 500 eV (PAW, Γ point, dipole correction) then relaxed it for up to 12 steps, towards 0.12 eV/Å. Atoms tagged 0 stayed where the potentials put them, and those tagged 2 moved as one body. The undoped stacks' and crystalline oxides' values were calculated beforehand in the DFT code, with the same PAW files. A threshold shift is the vacuum step of a blank, which is the same stack with a layer of HfO₂, less this stack's.", "check_against_measurements": "This method missed its check: for six elements, differences between mean shifts were 0.32 V off, where 0.25 was allowed and predicting no change gives 0.44. That supports a large change's direction, and not its size. The other quantities are unchecked. No measured shift was compared for Po. No measured shift was compared for Zr.", "limits": "There is no silicon channel, gate metal or fixed charge, and the layer was put at the interface by hand. The potentials have no explicit long-range electrostatics. PET-MAD's energies favour large dipoles more than r²SCAN's do, so it probably exaggerates differences between layers. The slab's free faces can set its gap. The melt's height is fixed by an assumed volume for each oxide, which the added thickness mostly repeats.", "note": "This is one small glass. Its step scatters from glass to glass by 0.6 to 1.2 V, depending on the layer, so only the mean of many is a prediction. A state's shares are as the DFT code divides it among the atoms, and another division would give other shares.", "zero_of_the_shifts": "The blank only adds HfO₂ to HfO₂, which should shift nothing, yet its vacuum step lies 0.26 ± 0.05 V from that of the stack with no layer, for an unknown cause. So the zero of these shifts is unsure by about that much, and those from the blank were mostly more negative than the measured ones.", "threshold_shift_of_all_cells_V": {"mean": -0.656, "standard_error": 0.065, "cells": 125, "mean_from_the_stack_with_no_layer": -0.385}, "r2SCAN": {"vacuum_step_hafnia_less_silica_eV": -0.77, "slab_gap_eV": 3.052, "highest_filled_state_shares": {"O": 0.95, "Si": 0.0, "Hf": 0.05, "Po": 0.0, "Zr": 0.0}, "lowest_empty_state_shares": {"O": 0.46, "Si": 0.02, "Hf": 0.01, "Po": 0.48, "Zr": 0.03}, "threshold_shift_V": -0.814, "largest_force_left_eV_per_angstrom": 0.118, "dopants": {"Po": {"effective_coordination_number": 3.65, "oxygen_bond_angstrom": 2.092, "share_of_its_oxygens_on_Si": 0.43, "share_of_its_oxygens_on_Hf": 0.43}, "Zr": {"effective_coordination_number": 5.66, "oxygen_bond_angstrom": 2.097, "share_of_its_oxygens_on_Si": 0.17, "share_of_its_oxygens_on_Hf": 0.78}}, "Si_O_Si_bridges": 43, "oxygens_on_one_Si": 10, "O_O_bonds": 0}, "structure_from_the_learned_potentials": {"cell_angstrom": [10.5, 10.5, 30.0], "elements": "O O Si O O O O Si O O O Si O O O Si O Si Si O O O O O O O Si O Si Si O O O Si O O Si O Si O Si O O O O Si O O Si O Si O O O O Si O O Si O O Si Si O O Si Si O Si Si O O O Hf O Hf O Hf Hf Hf Hf Hf O O O O O Hf O O O O O O O Hf O Hf O Hf O Hf O O Hf O Hf O Hf O O O Hf O O O O Hf O O O O O Hf O Hf Hf O O O Hf O Hf O O O O Hf O Hf O O O O Po O O O Po O Zr O Po O Zr O O O O Zr O O Zr O O O Po O", "tags": "011101100111100111110100110110010101000001100110000011000111101100001101111222121222221211121211222122211122121111222122121211211211111122222121111111111111111111111111", "positions_angstrom": [[8.967, 6.445, 8.54], [5.832, 5.972, 16.065], [2.206, 2.919, 12.019], [4.914, 6.711, 10.19], [9.405, 0.626, 8.427], [8.539, 8.06, 12.851], [9.325, 4.903, 10.669], [9.169, 3.607, 6.672], [5.308, 5.463, 5.713], [5.776, 1.878, 18.888], [5.975, 7.566, 12.467], [7.491, 7.122, 12.108], [3.432, 7.936, 12.072], [7.286, 8.563, 8.304], [1.901, 3.538, 7.954], [0.654, 0.433, 12.387], [4.203, 0.559, 17.081], [2.04, 4.365, 9.334], [9.439, 10.474, 9.899], [0.177, 0.389, 10.834], [4.008, 9.13, 7.793], [3.494, 2.133, 11.448], [6.119, 5.39, 8.145], [0.86, 5.498, 9.214], [2.773, 9.526, 10.046], [8.126, 0.479, 10.71], [3.455, 10.267, 8.789], [7.581, 5.52, 12.46], [3.164, 9.448, 11.613], [6.698, 5.622, 6.594], [3.082, 10.198, 5.631], [1.091, 1.957, 12.668], [2.336, 0.606, 7.965], [5.589, 7.266, 16.965], [7.866, 4.524, 6.246], [10.089, 10.491, 13.517], [9.377, 0.523, 6.8], [7.292, 7.122, 6.238], [1.704, 3.716, 6.351], [3.676, 7.601, 5.498], [1.979, 0.696, 6.37], [0.812, 7.728, 13.997], [6.064, 1.955, 11.197], [3.804, 6.419, 7.678], [4.608, 0.813, 9.311], [3.683, 4.844, 13.893], [8.343, 2.908, 11.965], [8.884, 2.026, 6.347], [8.414, 7.812, 9.215], [9.402, 3.874, 8.257], [4.685, 5.792, 8.869], [0.396, 0.261, 6.222], [4.892, 3.898, 14.472], [3.642, 4.67, 9.463], [2.661, 4.949, 5.788], [9.754, 5.168, 9.162], [0.123, 4.007, 5.989], [1.602, 3.622, 10.701], [7.512, 1.541, 11.764], [4.274, 5.602, 12.601], [7.655, 7.313, 10.53], [7.172, 8.71, 6.67], [8.765, 4.465, 12.096], [1.96, 9.994, 12.504], [8.358, 9.813, 6.301], [4.127, 9.036, 6.177], [3.829, 6.07, 6.095], [2.122, 2.226, 5.794], [4.662, 6.924, 11.787], [4.688, 1.204, 10.911], [5.762, 9.239, 6.004], [9.546, 8.874, 9.638], [7.476, 1.609, 20.767], [7.505, 2.998, 19.354], [2.083, 9.39, 18.688], [3.941, 9.411, 22.968], [0.439, 5.53, 24.448], [2.188, 1.575, 24.071], [9.544, 8.576, 14.428], [7.436, 4.167, 22.978], [5.746, 5.712, 20.357], [2.189, 6.827, 24.076], [9.179, 5.578, 22.496], [7.441, 7.975, 24.502], [9.177, 0.327, 22.484], [0.439, 7.973, 24.498], [3.788, 9.602, 20.802], [0.438, 4.164, 22.973], [4.134, 7.98, 16.763], [8.937, 1.7, 18.644], [0.432, 1.671, 20.246], [5.692, 8.297, 22.687], [0.708, 3.995, 16.835], [2.188, 5.576, 22.492], [5.706, 6.978, 18.588], [0.169, 8.059, 18.245], [7.436, 2.722, 24.5], [7.438, 9.413, 22.968], [9.185, 3.051, 22.684], [9.298, 5.702, 20.228], [9.188, 8.297, 22.684], [0.438, 9.412, 22.969], [7.433, 0.28, 24.442], [0.431, 4.607, 20.934], [7.474, 8.375, 19.086], [0.439, 9.722, 20.879], [9.184, 1.577, 24.07], [5.687, 3.051, 22.686], [2.088, 0.407, 20.347], [5.69, 5.579, 22.494], [4.058, 6.926, 20.701], [9.227, 4.18, 18.917], [0.301, 2.663, 18.38], [4.008, 4.342, 20.736], [3.94, 0.277, 24.441], [2.19, 3.048, 22.681], [0.439, 2.72, 24.493], [9.251, 0.418, 20.318], [5.686, 0.328, 22.482], [3.939, 7.972, 24.498], [7.457, 4.404, 20.86], [2.189, 8.298, 22.684], [7.448, 6.903, 20.482], [5.69, 6.826, 24.08], [8.384, 9.899, 15.473], [3.987, 2.972, 19.134], [5.687, 1.573, 24.071], [8.975, 6.973, 18.47], [7.495, 9.611, 20.765], [0.431, 0.28, 24.44], [5.674, 0.488, 20.388], [2.986, 5.776, 15.068], [2.184, 5.6, 20.37], [2.07, 4.05, 18.997], [2.555, 3.879, 13.263], [3.884, 1.581, 20.601], [7.436, 5.53, 24.458], [9.188, 6.828, 24.08], [3.936, 2.72, 24.5], [3.939, 4.164, 22.975], [2.186, 0.325, 22.488], [0.684, 9.113, 16.429], [3.939, 5.53, 24.45], [0.456, 1.368, 16.821], [9.709, 5.14, 15.271], [5.865, 4.324, 18.836], [5.628, 9.449, 19.067], [8.832, 6.961, 15.397], [8.503, 1.285, 14.91], [2.91, 6.428, 18.588], [2.31, 5.094, 17.124], [8.128, 3.927, 15.62], [5.32, 10.134, 15.769], [4.537, 10.32, 11.777], [2.122, 7.894, 15.369], [2.923, 9.779, 15.254], [6.637, 8.517, 16.827], [3.907, 3.733, 17.098], [9.882, 4.59, 13.257], [2.025, 0.192, 16.926], [6.566, 1.392, 15.833], [7.355, 0.874, 13.238], [3.898, 8.252, 19.21], [1.08, 6.746, 16.803], [9.228, 9.468, 18.799], [0.607, 6.9, 19.885], [5.87, 3.906, 16.261], [2.35, 1.576, 18.558]]}, "structure_after_r2SCAN": {"cell_angstrom": [10.5, 10.5, 30.0], "elements": "O O Si O O O O Si O O O Si O O O Si O Si Si O O O O O O O Si O Si Si O O O Si O O Si O Si O Si O O O O Si O O Si O Si O O O O Si O O Si O O Si Si O O Si Si O Si Si O O O Hf O Hf O Hf Hf Hf Hf Hf O O O O O Hf O O O O O O O Hf O Hf O Hf O Hf O O Hf O Hf O Hf O O O Hf O O O O Hf O O O O O Hf O Hf Hf O O O Hf O Hf O O O O Hf O Hf O O O O Po O O O Po O Zr O Po O Zr O O O O Zr O O Zr O O O Po O", "tags": "011101100111100111110100110110010101000001100110000011000111101100001101111222121222221211121211222122211122121111222122121211211211111122222121111111111111111111111111", "positions_angstrom": [[8.967, 6.445, 8.54], [6.131, 5.664, 15.722], [2.214, 2.818, 11.942], [4.979, 6.746, 10.143], [9.405, 0.626, 8.427], [8.61, 8.023, 12.882], [9.342, 4.9, 10.666], [9.169, 3.607, 6.672], [5.308, 5.463, 5.713], [6.07, 1.499, 18.64], [6.03, 7.522, 12.486], [7.564, 7.098, 12.133], [3.488, 7.817, 12.067], [7.286, 8.563, 8.304], [1.901, 3.538, 7.954], [0.738, 0.334, 12.328], [4.542, 0.156, 16.748], [2.032, 4.36, 9.33], [9.467, 10.46, 9.89], [0.251, 0.331, 10.785], [4.008, 9.13, 7.793], [3.49, 2.0, 11.408], [6.119, 5.39, 8.145], [0.86, 5.498, 9.214], [2.812, 9.462, 10.03], [8.192, 0.455, 10.758], [3.455, 10.267, 8.789], [7.675, 5.505, 12.506], [3.228, 9.333, 11.588], [6.698, 5.622, 6.594], [3.082, 10.198, 5.631], [1.118, 1.866, 12.646], [2.336, 0.606, 7.965], [5.828, 6.938, 16.634], [7.866, 4.524, 6.246], [10.22, 10.333, 13.476], [9.377, 0.523, 6.8], [7.292, 7.122, 6.238], [1.704, 3.716, 6.351], [3.676, 7.601, 5.498], [1.979, 0.696, 6.37], [0.962, 7.378, 13.807], [6.092, 1.829, 11.319], [3.804, 6.419, 7.678], [4.608, 0.813, 9.311], [3.925, 4.588, 13.68], [8.349, 2.902, 11.937], [8.884, 2.026, 6.347], [8.414, 7.812, 9.215], [9.402, 3.874, 8.257], [4.685, 5.792, 8.869], [0.396, 0.261, 6.222], [5.085, 3.582, 14.175], [3.625, 4.701, 9.49], [2.661, 4.949, 5.788], [9.754, 5.168, 9.162], [0.123, 4.007, 5.989], [1.592, 3.525, 10.64], [7.58, 1.494, 11.845], [4.455, 5.448, 12.427], [7.691, 7.311, 10.551], [7.172, 8.71, 6.67], [8.827, 4.431, 12.099], [2.029, 9.898, 12.463], [8.358, 9.813, 6.301], [4.127, 9.036, 6.177], [3.829, 6.07, 6.095], [2.122, 2.226, 5.794], [4.756, 6.858, 11.746], [4.731, 1.11, 10.926], [5.762, 9.239, 6.004], [9.557, 8.863, 9.62], [7.847, 1.122, 20.393], [7.869, 2.546, 18.985], [2.434, 8.95, 18.374], [4.306, 8.9, 22.638], [0.805, 5.019, 24.118], [2.553, 1.063, 23.742], [9.799, 8.321, 14.406], [7.802, 3.656, 22.648], [6.109, 5.228, 19.997], [2.555, 6.316, 23.746], [9.544, 5.066, 22.166], [7.806, 7.464, 24.173], [9.542, -0.185, 22.155], [0.804, 7.461, 24.169], [4.134, 9.114, 20.479], [0.804, 3.653, 22.644], [4.344, 7.565, 16.57], [9.294, 1.256, 18.263], [0.768, 1.183, 19.907], [6.057, 7.785, 22.357], [1.018, 3.599, 16.496], [2.553, 5.065, 22.163], [6.063, 6.584, 18.238], [0.536, 7.66, 18.056], [7.802, 2.211, 24.171], [7.804, 8.902, 22.638], [9.551, 2.539, 22.354], [9.662, 5.225, 19.942], [9.553, 7.786, 22.354], [0.803, 8.901, 22.64], [7.799, -0.231, 24.112], [0.79, 4.101, 20.613], [7.819, 7.905, 18.811], [0.782, 9.211, 20.521], [9.55, 1.065, 23.74], [6.052, 2.539, 22.357], [2.424, -0.092, 20.033], [6.056, 5.068, 22.165], [4.46, 6.445, 20.377], [9.614, 3.732, 18.6], [0.643, 2.243, 18.062], [4.392, 3.845, 20.348], [4.306, -0.234, 24.111], [2.556, 2.536, 22.352], [0.804, 2.209, 24.164], [9.591, -0.042, 19.99], [6.051, -0.184, 22.153], [4.305, 7.46, 24.169], [7.8, 3.898, 20.519], [2.554, 7.786, 22.354], [7.778, 6.418, 20.177], [6.056, 6.315, 23.751], [8.655, 9.692, 15.455], [4.245, 2.447, 18.803], [6.052, 1.062, 23.741], [9.358, 6.526, 18.227], [7.856, 9.119, 20.458], [0.796, -0.232, 24.111], [6.02, 0.042, 20.081], [3.308, 5.499, 14.905], [2.527, 5.118, 20.079], [2.363, 3.6, 18.677], [2.634, 3.8, 13.13], [4.188, 1.086, 20.289], [7.801, 5.019, 24.128], [9.553, 6.316, 23.75], [4.301, 2.208, 24.171], [4.304, 3.652, 22.645], [2.551, -0.187, 22.158], [0.935, 8.723, 16.19], [4.304, 5.018, 24.12], [0.782, 0.974, 16.44], [9.966, 4.936, 15.228], [6.393, 3.969, 18.339], [5.99, 9.037, 18.75], [9.045, 6.741, 15.335], [8.946, 1.061, 14.941], [3.219, 5.982, 18.329], [2.612, 4.706, 16.853], [8.424, 3.663, 15.568], [5.898, 9.941, 15.528], [4.601, 10.197, 11.746], [2.386, 7.514, 15.087], [3.141, 9.351, 14.947], [6.85, 8.21, 16.438], [4.229, 3.366, 16.847], [9.996, 4.472, 13.212], [2.363, -0.23, 16.59], [7.003, 1.139, 15.94], [7.581, 0.866, 13.343], [4.249, 7.789, 18.896], [1.362, 6.353, 16.581], [9.538, 9.033, 18.474], [0.956, 6.428, 19.656], [6.145, 3.627, 15.981], [2.659, 1.134, 18.233]]}, "run_times": ["melt and quench of 2 cells with the learned potential PET-MAD, 64 runs (168 atoms): 2,238 to 5,325 s each on 4 vCPUs (AMD EPYC, Intel Xeon).", "r²SCAN relaxation, 127 runs (168 atoms): 553 to 5,381 s each on 16 vCPUs (AMD EPYC, Intel Xeon).", "HSE06 single point, 4 runs (168 atoms): 785 to 1,457 s each on 16 vCPUs (AMD EPYC, Intel Xeon)."]}